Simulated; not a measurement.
{"material": "amorphous TiZrO₄ on 4H-SiC", "family": "amorphous insulators on GaN and silicon carbide", "design": {"channel": "4H-SiC", "host": "Zr", "guest": "Ti", "share": 0.5, "nitrogen": 0}, "what": "band alignment of amorphous TiZrO₄ on 4H-SiC(0001)", "method": "The line-up is the mean of 10 stacks in r²SCAN, and the insulator's edges are the median of 6 vibrating cells in dielectric-dependent PBE0. All were quenched with the learned potential PET-MAD. The channel's edges are HSE06's, with spin–orbit coupling. The code is our DFT code, but for the channel's lattice and spin–orbit shift and the permittivity, which are VASP's. The interfaces are abrupt, with no interlayer. A stack has a gap if r²SCAN gives it over 0.3 eV at its one k-point. The others are averaged in, and the barriers are unsound if they are the majority. The optical permittivity is from r²SCAN in VASP.", "check_against_measurements": {"summary": "Barriers for holes were compared with 18 photoemission values from three groups, mostly of simple oxides on GaN. A change of insulator within one group's values was 0.63 eV off, against 1.03 eV for predicting no change, but among the metal oxides alone it was hardly better than predicting no change. Barriers for electrons failed the same check (1.6 eV off, no better than no change), and oxynitrides, the interface's own dipole and the other properties are unchecked.", "properties": {"barrier for holes": {"bar": "missed, with an error in a change of 0.63 eV, where 0.5 was allowed and predicting no change gives 1.03", "least_change_taken_as_resolved": "0.65 eV"}}, "failed": {"barrier for electrons": "an error in a change of 1.63 eV, against a bar of 0.50 and 1.60 for predicting no change"}}, "caveats": ["The hybrid's gaps of these glasses can miss those of real films by about 2 eV either way. Silica's is 9.9 eV against a measured 8.9 (Afanas'ev and Stesmans, 2000), and MgO's barriers on GaN are 2.3 eV for holes and 0.1 for electrons, against a measured 1.2 and 2.8 (Supardan and colleagues, 2019)."], "caution": "Some of these results are doubtful; see the notes after them.", "percent_of_stacks_with_a_gap": 100.0, "channel_gap_ev": 3.137, "values": {"electron_barrier_ev": -0.161, "hole_barrier_ev": 2.06, "insulator_gap_ev": 5.036, "density_g_cm3": 4.289, "optical_permittivity": 4.565}, "standard_errors_of_sampling": {"electron_barrier_ev": 0.07, "hole_barrier_ev": 0.077, "insulator_gap_ev": 0.093, "density_g_cm3": 0.051, "optical_permittivity": 0.06}, "definitions": "The barrier for holes is the channel's valence edge less the insulator's, and that for electrons is the insulator's conduction edge less the channel's. By our own rule, the glass's valence edge passes over one filled level for every 20 anions, which in oxides usually puts it 0.2 to 0.7 eV under the highest, and with nitrogen can put it further. Its conduction edge passes over up to as many empty levels that are spread over fewer than ten atoms.", "notes_on_the_results": {"known_limit": "Against 12 measured cases on GaN and SiC, ten of this method's conduction edges were within about 0.8 eV, as often high as low. MgO's was about 3 eV too low, and that of an oxide of Al and Ti 1.5 eV too high. So a change in the barrier for electrons between insulators was no better than predicting none. "}, "run_times": ["r²SCAN and HSE06 on the channel's crystal in our DFT code (8 atoms): 8 s on 16 vCPUs (Intel Xeon).", "melt, quench and vibrations of the glass with PET-MAD, 6 runs (102 atoms): 2,194 to 2,391 s each on 4 vCPUs (AMD EPYC).", "r²SCAN relaxation of the glass in our DFT code, 6 runs (102 atoms): 197 to 499 s each on 16 vCPUs (AMD EPYC, Intel Xeon).", "levels of the glass in our DFT code, once with HSE06 and twice with dielectric-dependent PBE0, 6 runs (102 atoms): 235 to 351 s each on 16 vCPUs (AMD EPYC, Intel Xeon).", "melt and quench of the insulator on the channel with PET-MAD, 10 runs (276 atoms): 618 to 2,165 s each on 16 vCPUs (AMD EPYC, Intel Xeon).", "r²SCAN relaxation of the stack in our DFT code, 10 runs (372 atoms): 172 to 647 s each on 16 vCPUs (AMD EPYC, Intel Xeon)."]}